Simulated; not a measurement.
{"formula": "MgInTiCl6", "space_group": "Cc", "property": "refractive index and optical absorption", "method": {"name": "r²SCAN+U+rVV10 by independent particles, moved to HSE06's gap, without excitons, local fields, phonons or spin–orbit coupling", "program": "dft", "known_error": "We have no test on magnets, and in our tests on 54 other crystals with direct gaps over 1.2 eV, it missed the refractive index measured below the gap by 3% on average."}, "notes": ["In a magnet one shift for all transitions is crude, and those within an ion's own shell, which colour many such crystals, are missing.", "Spin–orbit coupling, which is left out, may change the gap and this spectrum.", "The onsets share the error of HSE06's gap. In our tests on 44 magnetic insulators of 3d metals, HSE06 missed the measured gap, mostly an edge of absorption, by 0.7 eV on average, and was usually too wide.", "Coordinates of k are in the reciprocal axes of the conventional cell.", "The remaining notes are on the crystal's structure and ground state.", "In our tests on five chlorides and bromides, the gap in r²SCAN with a U was up to 1.5 eV too narrow.", "r²SCAN+U+rVV10 can choose the wrong magnetic order, or give one to a crystal that really has none.", "A U can give moments to a compound with one d electron that really has none, as it does the metal SrVO₃, and VO₂, whose ions really pair.", "With a U, an order of the d orbitals can distort a crystal far more than it really does."], "caution": "The crystal's structure or ground state is in some doubt; see the notes after the results.", "values": {"refractive_index_at_long_wavelengths": 1.88, "electronic_permittivity": 3.54, "refractive_index_at_589_nm": 1.97, "refractive_index_at_589_nm_by_polarisation": {"at 4° from a": 1.94, "along b": 1.95, "nearly perpendicular to the ab plane": 2.01}, "birefringence_at_long_wavelengths": 0.04, "birefringence_at_589_nm": 0.063, "abbe_number": null, "onset_of_direct_absorption_at_1_per_μm_eV": 2.67, "onset_above_band_gap_eV": 0.11, "onset_of_direct_absorption_at_10_per_μm_eV": 3.19, "direct_absorption_at_589_nm_per_μm": 0, "efficiency_of_an_ideal_solar_cell_0.5_μm_thick_by_direct_absorption_percent": 8.8}, "structure": {"cell": {"a": 6.425, "b": 11.122, "c": 13.59, "beta": 90.03}, "sites": [["Mg", "4a", 0, 0.1651, 0], ["In", "4a", 0.0072, 0.4997, 0.75], ["Ti", "4a", 0.0037, 0.1674, 0.5], ["Cl", "4a", 0.1318, 0.0048, 0.3974], ["Cl", "4a", 0.1872, 0.3121, 0.3948], ["Cl", "4a", 0.1931, 0.3146, 0.8975], ["Cl", "4a", 0.312, 0.1844, 0.6031], ["Cl", "4a", 0.3219, 0.1868, 0.1022], ["Cl", "4a", 0.3783, 0.4971, 0.1052]], "relaxed_in": "r²SCAN+U+rVV10 (U = 1.4 eV on Ti)", "starting_structure": "a calculated one from the Alexandria database"}, "ground_state": {"method": "r²SCAN+U+rVV10", "program": "dft", "energy_above_hull_meV_per_atom": 19, "magnetic_order": "ferromagnetic", "kind_of_order_is_decided_in_this_method": false}, "notes_on_the_results": {"notes": ["Every transition is moved up by 0.93 eV, which makes the least direct gap 2.57 eV, as in HSE06. That is also its band gap, to within 0.02 eV.", "The transition across r²SCAN+U+rVV10's least direct gap, at the zone-boundary point k = (0, 1, 0), is forbidden or nearly so: its Kane energy 2|p|²/m is under 0.01 eV. No transition at that point up to 3.0 eV higher has a mean Kane energy of 1 eV.", "The polarisations' onsets lie close together: their spread, from where one reaches 1 per μm to where all do, is 0.05 eV.", "Up to 10 eV, the mean ε₂, smoothed by 0.1 eV, has 5 peaks, of which the lowest in energy and the most prominent are 1.2 at 3.3 eV, 4.7 at 6.0 eV, 3.7 at 6.7 eV and 3.5 at 8.0 eV.", "The mean index rises by 0.1033 from 656 to 486 nm, for an Abbe number of 9.4, which doesn't count, since the crystal absorbs at or near those wavelengths.", "Sunlight (AM1.5G) offers 5.5 mA/cm² above the band gap of 2.56 eV, of which a film 500 nm thick on a mirror, with no reflection at its front, absorbs 4.2. With only the radiative loss of a perfect absorber with that gap, a film's efficiency would be 8.8%.", "The remaining notes are on the crystal's structure and ground state.", "The crystal's relaxation began in space group P-31c with 18 atoms in the primitive cell, and didn't keep that symmetry.", "The magnetic order is undecided, since the lowest states are too close to rank with confidence.", "The gap depends on the order: in r²SCAN+U+rVV10 and on the same k-points, another state, with opposed spins and no net moment, has a gap that is 0.14 eV wider."]}, "run_times": {"this_property": ["HSE06 single point with band energies (18 atoms, 24 k-points, bands at 4 k-points, spin-polarised): 3.0 min on 32 vCPUs (Intel Xeon).", "r²SCAN+U+rVV10 single point with independent-particle optics (18 atoms, 80 k-points, 20-point k-mesh for the optics, 175 bands, k·p interpolation between the k-points, spin-polarised): 2.2 min on 16 vCPUs (Intel Xeon).", "r²SCAN+U+rVV10 single point with independent-particle optics (18 atoms, 80 k-points, 1 k-point for the optics, 43 empty bands, spin-polarised): 3.0 min on 16 vCPUs (Intel Xeon).", "Together these used 3.0 vCPU-hours."]}}